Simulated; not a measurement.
{"formula": "LaInS3", "space_group": "Pnma", "property": "Seebeck coefficient against doping and temperature", "of": {"carriers": "holes"}, "method": {"name": "Boltzmann equation at a constant relaxation time, on HSE06's bands with spin–orbit coupling, as our own script fitted them to its levels and r²SCAN's", "program": "The DFT code and BoltzTraP2 26.3.1", "known_error": "In our only tests with gaps over 1 eV in r²SCAN, on three oxides and TiCoSb, whose gaps reach 2.2 eV, it fell short of all 14 measured coefficients, typically by a third. Our checks add no k-points between the lines that a note describes, so a value can occasionally be off by several times what they show, above all where many bands cross near an edge, as in a supercell."}, "notes": ["Each mass is that of one parabolic band with as many holes and the same conductivity or Seebeck coefficient.", "While one sign of carrier conducts, the coefficient depends on how the relaxation time changes with energy, and not on its length. The second set of values has scattering in proportion to the density of states, which in doped crystals missed measurements by more, nearly always falling short, and sometimes had the wrong sign.", "The highest power factor is sought among the dopings of 10¹⁷ to 10²¹ per cm³ that give the coefficient the carriers' own sign, and leave the Fermi level within 0.5 eV of the gap.", "Doping only moves the Fermi level in the static crystal's bands, which is crude at 10²¹ per cm³. Phonon drag and polarons are left out, and whether the crystal can be so doped or so heated isn't calculated.", "The remaining notes are on the crystal's structure and ground state.", "The gap in r²SCAN is typically 20 to 30% too narrow, by our tests."], "caution": "Some of these results are doubtful; see the notes after them.", "values": {"net_doping_per_cm3": [1e+18, 1e+19, 1e+20, 1e+21], "seebeck_coefficient_microvolt_per_K": {"300 K": [628, 430, 236, 72], "600 K": [702, 504, 307, 117], "900 K": [737, 539, 341, 144]}, "seebeck_coefficient_with_scattering_by_density_of_states_microvolt_per_K": {"300 K": [589, 391, 199, 57], "600 K": [671, 473, 277, 96], "900 K": [712, 514, 316, 125]}, "seebeck_coefficient_by_axis_microvolt_per_K": {"a": {"300 K": [630, 432, 239, 80], "600 K": [712, 514, 316, 129], "900 K": [746, 548, 350, 152]}, "b": {"300 K": [626, 428, 234, 65], "600 K": [693, 495, 297, 102], "900 K": [725, 526, 328, 130]}, "c": {"300 K": [637, 439, 243, 120], "600 K": [757, 559, 364, 188], "900 K": [818, 620, 422, 229]}}, "conductivity_over_relaxation_time_1e18_per_ohm_m_s": {"300 K": [0.025, 0.25, 2.4, 22], "600 K": [0.022, 0.22, 2.2, 20], "900 K": [0.02, 0.2, 1.9, 18]}, "conductivity_over_relaxation_time_by_axis_1e18_per_ohm_m_s": {"a": {"300 K": [0.029, 0.29, 2.9, 27], "600 K": [0.028, 0.28, 2.8, 26], "900 K": [0.026, 0.26, 2.6, 24]}, "b": {"300 K": [0.043, 0.43, 4.2, 36], "600 K": [0.037, 0.37, 3.6, 31], "900 K": [0.031, 0.31, 3.1, 26]}, "c": {"300 K": [0.0013, 0.013, 0.13, 1.3], "600 K": [0.0015, 0.015, 0.15, 1.8], "900 K": [0.0018, 0.018, 0.18, 2.1]}}, "undoped_seebeck_coefficient_microvolt_per_K": {"900 K": -378}, "undoped_seebeck_coefficient_with_scattering_by_density_of_states_microvolt_per_K": {"900 K": -863}, "undoped_seebeck_coefficient_by_axis_microvolt_per_K": {"a": {"900 K": null}, "b": {"900 K": -473}, "c": {"900 K": -922}}, "undoped_conductivity_over_relaxation_time_1e18_per_ohm_m_s": {"900 K": 0.00018}, "undoped_conductivity_over_relaxation_time_by_axis_1e18_per_ohm_m_s": {"a": {"900 K": 0.00015}, "b": {"900 K": 0.00033}, "c": {"900 K": 7.4e-05}}, "undoped_carriers_of_each_sign_per_cm3": {"900 K": 3000000000000000.0}, "fermi_level_below_the_valence_band_top_eV": {"300 K": [-0.13, -0.07, 0.0, 0.11], "600 K": [-0.31, -0.19, -0.07, 0.1], "900 K": [-0.51, -0.33, -0.15, 0.07]}, "conductivity_mass_in_electron_masses": {"300 K": [1.1, 1.1, 1.2, 1.3], "600 K": [1.3, 1.3, 1.3, 1.4], "900 K": [1.4, 1.4, 1.5, 1.6]}, "seebeck_mass_in_electron_masses": {"300 K": [2.8, 2.8, 2.8, 2.5], "600 K": [2.5, 2.5, 2.5, 2.2], "900 K": [2.2, 2.2, 2.2, 1.9]}, "highest_power_factor_over_relaxation_time_1e10_W_per_m_K2_s": {"300 K": 16, "600 K": 31, "900 K": 39}, "doping_at_that_power_factor_per_cm3": {"300 K": 3e+20, "600 K": 5e+20, "900 K": 6e+20}, "seebeck_coefficient_at_that_power_factor_microvolt_per_K": {"300 K": 150, "600 K": 172, "900 K": 183}, "gap_of_these_bands_eV": 1.79}, "structure": {"cell": {"a": 8.061, "b": 4.034, "c": 13.656}, "sites": [["La", "4c", 0.0942, 0.25, 0.1692], ["In", "4c", 0.3387, 0.25, 0.9414], ["S", "4c", 0.1824, 0.25, 0.783], ["S", "4c", 0.3491, 0.25, 0.5118], ["S", "4c", 0.4756, 0.25, 0.1151]], "relaxed_in": "r²SCAN", "starting_structure": "a calculated one from the Open Quantum Materials Database"}, "ground_state": {"method": "r²SCAN", "program": "dft", "energy_above_hull_meV_per_atom": 20, "magnetic_order": "none"}, "notes_on_the_results": {"notes": ["The bands are r²SCAN's, corrected by a fit to HSE06's own levels at 36 k-points. Near the edges the fit misses a point that is left out of it by about 4 meV, on average.", "The bands have a gap of 1.79 eV, against a gap of 1.34 eV in r²SCAN with spin–orbit coupling. HSE06 places f bands only roughly, so these results would be unreliable if the narrow f bands of La lay near a band edge, which this calculation doesn't tell.", "The sums count the calculated bands' states within 1.2 eV of the band edges, with BoltzTraP2's limit on the Fermi function's argument (fd._FD_XMAX) set to 60. For the second set, our script finds the mean squared velocity at each energy in bins of 0.005 meV, on up to eight randomly shifted k-meshes.", "BoltzTraP2 interpolated the bands from 836 k-points that symmetry leaves distinct, and misses further points near the edges by about 1 meV. The crystal's lattice planes lie up to 13.7 Å apart, so each k-point near a band edge was put on a line of 16 across the zone, at right angles to those planes. As a check, the sums were repeated with lines of half as many, and with a Fourier series that is smoother from one line to the next, each time with other random shifts. That changes the given tables of Seebeck coefficients and conductivities by 3% or less, with a coefficient's size taken as at least 86 μV/K and at most 500. Any that it changes by over 5%, or doesn't give, is null, as is an axis's coefficient wherever its conductivity is. So is any mass or power factor that rests on one, or itself changes by over 10%, or whose best doping isn't settled.", "The undoped values hang on the gap, and the coefficient above all on the assumption that electrons and holes have the same relaxation time. At 900 K they hold only for a perfect crystal, since a real one's defects can outnumber so few carriers. At 300 and 600 K so few carriers cross the gap that they aren't given.", "The values without an axis are for grains of all orientations side by side. It can conduct under 5% as well along c as it does at best, so the coefficient there is of little use."]}, "run_times": {"this_property": ["r²SCAN+SOC single point with band energies, 8 runs (20 atoms, 24 k-points): from 17 s (bands at 4 k-points) to 78 s (bands at 68 k-points) on 16 vCPUs (AMD EPYC), summing to 6.2 min.", "Gaussian-process model of a hybrid's correction to the bands, 3 runs: 2 s each on 4 vCPUs (AMD EPYC), summing to 6 s.", "HSE06+SOC single point with band energies, 2 runs (20 atoms, 8 k-points, light settings): 2.1 min (bands at 12 k-points) and 3.0 min (bands at 18 k-points) on 32 vCPUs (AMD EPYC).", "r²SCAN+SOC single point with band energies, 8 runs (20 atoms, 24 k-points): from 60 s (bands at 73 k-points) to 5.5 min (bands at 74 k-points) on 16 vCPUs (Intel Xeon), summing to 20 min.", "BoltzTraP2, band interpolation and Boltzmann transport, 3 runs (20 atoms, 14 bands): from 19 s (446 irreducible k-points) to 30 s (836 irreducible k-points) on 4 vCPUs (AMD EPYC), summing to 72 s.", "Together these used 9.6 vCPU-hours."]}}